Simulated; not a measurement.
{"formula": "TlPrMo2O8", "space_group": "Pbcn", "property": "band gap", "method": {"name": "HSE06, without phonons or spin–orbit coupling, but for the values that name the coupling", "program": "our DFT code"}, "notes": ["HSE06's band edges were sought on its k-mesh, at points where the ground state's bands lie at or near their edges, and where its own levels pointed to a narrower gap. So a place that symmetry doesn't fix is usually taken from those bands, and is only rough.", "Real 4f levels can lie within the gap, and absorb light below it.", "Coordinates of k are in the reciprocal axes of the conventional cell.", "The remaining notes are on the crystal's structure and ground state.", "Pr is calculated as trivalent, with its 4f electrons held in the core, so their moment and levels are left out. Its PAW file is pslibrary's, regenerated with an added f projector that was set by agreement with VASP.", "Pr's filled 4f level can really lie above the anions' bands, and narrow the gap greatly. Pr₂O₃'s measured optical gap is 3.9 eV (quoted by Boust et al., arXiv:2110.00400), while in our test HSE06 gave 5.3 with Pr's 4f shell frozen.", "The ground state's values with spin–orbit coupling are our DFT code's without it, plus the changes that VASP finds in r²SCAN, since our DFT code can't add it with our PAW files that hold 4f electrons in the core."], "structure": {"cell": {"a": 5.204, "b": 18.63, "c": 8.302}, "sites": [["Tl", "4c", 0, 0.2323, 0.25], ["Pr", "4c", 0, 0.9915, 0.25], ["Mo", "8d", 0.0167, 0.3966, 0.5209], ["O", "8d", 0.1096, 0.3109, 0.9702], ["O", "8d", 0.2148, 0.3977, 0.3486], ["O", "8d", 0.2338, 0.407, 0.6866], ["O", "8d", 0.2447, 0.4618, 0.001]], "relaxed_in": "r²SCAN", "starting_structure": "a calculated one from the Materials Project"}, "values": {"band_gap_eV": 4.36, "gap_type": "indirect", "valence_top_at": "near k = (0.38, 0.08, 0)", "conduction_bottom_at": "Γ", "least_direct_gap_eV": 4.52, "least_direct_gap_at": "Γ", "band_gap_with_spin_orbit_eV": 4.34, "least_direct_gap_with_spin_orbit_eV": 4.5}, "ground_state": {"method": "r²SCAN", "program": "our DFT code", "energy_above_hull_meV_per_atom": 0, "band_gap_eV": 3.59, "band_gap_with_spin_orbit_eV": 3.57, "magnetic_order_without_4f_moments": "none"}, "notes_on_the_results": {"notes": ["The gap with spin–orbit coupling is HSE06's, less the 0.02 eV that the coupling takes from the gap in VASP's r²SCAN on this structure. That is only an estimate. The least direct gap with it is estimated in the same way. The coupling can't be added in our DFT code, since our PAW files with 4f electrons in the core are only scalar-relativistic."], "on_the_method": {"known_error": "In our tests on 35 oxides of early transition metals to which it gave over 4 eV, HSE06's gap was always wider than the measured one, mostly an edge of absorption, by 1.0 eV on average."}}, "run_times": {"this_property": ["Our DFT code, HSE06 single point with band energies (48 atoms, 8 k-points, bands at 7 k-points): 6.5 min on 32 vCPUs (AMD EPYC)."]}}